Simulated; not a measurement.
{"formula": "Mg3WO6", "space_group": "P2_1/c", "property": "phonon spectrum", "method": {"name": "harmonic phonons by finite displacements in r²SCAN", "program": "Our DFT code for the forces and phonopy 4.13 for the dynamical matrices, with our own scripts for the force constants, their interpolation and the sums", "known_error": "In our tests of r²SCAN, 11 of 136 crystals with a measured structure had an imaginary mode, and in 7 crystals whose lowest mode was at 20i to 73i cm⁻¹, VASP's lay within 9 cm⁻¹ of it. Those tests had phonopy's usual interpolation, and not this one, which hasn't been tested against measurement. It's least sure for the softest sound waves, which it can make too stiff or too soft, above all in layers, chains or molecules."}, "notes": ["The force constants are from frozen waves at 8 distinct wavevectors, on a superlattice that is at least 10 Å across.", "The LO–TO splitting is from Born charges and ε∞ found by perturbation theory in our DFT code with r²SCAN.", "The zone's boundary is listed only where a wave doubles the cell.", "A negative frequency is an imaginary one.", "Wavevectors q are in the reciprocal axes of the conventional cell.", "The values leave out spin–orbit coupling.", "The remaining notes are on the crystal's structure and ground state.", "In a wide-gap oxide of Ti, V, Nb, Ta, Mo or W, the gap in r²SCAN is typically 0 to 15% below the measured edge of absorption, by our tests."], "caution": "Some of these results are doubtful; see the notes after them.", "values": {"has_imaginary_modes": true, "most_imaginary_frequency_cm-1": -64, "most_imaginary_at": "Γ", "highest_frequency_cm-1": 851, "optical_frequencies_at_gamma_cm-1": [-64, 74, 126, 128, 133, 153, 162, 191, 194, 200, 203, 229, 245, 246, 250, 257, 270, 271, 273, 294, 301, 308, 321, 332, 337, 341, 347, 351, 353, 367, 379, 381, 405, 420, 423, 460, 462, 465, 468, 484, 493, 513, 518, 526, 532, 579, 599, 607, 629, 638, 645, 651, 675, 692, 718, 833, 834], "frequencies_at_zone_boundary_cm-1": {"q = (1/2, 1/2, 1/2)": [34, 34, 97, 97, 132, 132, 136, 136, 163, 163, 175, 175, 180, 180, 242, 242, 248, 248, 264, 264, 284, 284, 286, 286, 306, 306, 313, 313, 366, 366, 374, 374, 382, 382, 412, 412, 446, 446, 448, 448, 480, 480, 490, 490, 517, 517, 529, 529, 615, 615, 626, 626, 644, 644, 696, 696, 738, 738, 836, 836], "q = (0, 1/2, 0)": [38, 38, 87, 87, 118, 118, 138, 138, 170, 170, 193, 193, 206, 206, 214, 214, 236, 236, 251, 251, 306, 306, 313, 313, 327, 327, 342, 342, 355, 355, 380, 380, 382, 382, 393, 393, 416, 416, 437, 437, 466, 466, 495, 495, 516, 516, 548, 548, 596, 596, 621, 621, 638, 638, 692, 692, 765, 765, 840, 840], "q = (1/2, 0, 0)": [49, 79, 83, 93, 117, 122, 125, 134, 157, 168, 173, 189, 206, 214, 220, 223, 236, 241, 266, 268, 279, 289, 290, 298, 310, 329, 338, 338, 353, 360, 377, 382, 383, 394, 400, 409, 411, 440, 443, 446, 465, 472, 487, 488, 497, 510, 549, 559, 577, 593, 595, 609, 638, 663, 669, 676, 761, 774, 843, 851], "q = (0, 0, 1/2)": [63, 63, 78, 78, 115, 115, 127, 127, 156, 156, 177, 177, 222, 222, 236, 236, 243, 243, 262, 262, 287, 287, 301, 301, 322, 322, 340, 340, 348, 348, 356, 356, 379, 379, 410, 410, 430, 430, 451, 451, 480, 480, 508, 508, 519, 519, 525, 525, 605, 605, 630, 630, 646, 646, 668, 668, 752, 752, 834, 834], "q = (0, 1/2, 1/2)": [78, 78, 87, 87, 118, 118, 128, 128, 168, 168, 186, 186, 208, 208, 220, 220, 238, 238, 261, 261, 306, 306, 320, 320, 338, 338, 340, 340, 355, 355, 371, 371, 380, 380, 399, 399, 403, 403, 433, 433, 472, 472, 485, 485, 518, 518, 559, 559, 573, 573, 624, 624, 634, 634, 694, 694, 765, 765, 840, 840], "q = (1/2, 0, 1/2)": [85, 85, 88, 88, 104, 104, 123, 123, 172, 172, 180, 180, 212, 212, 226, 226, 242, 242, 264, 264, 282, 282, 303, 303, 315, 315, 337, 337, 348, 348, 370, 370, 388, 388, 409, 409, 427, 427, 448, 448, 469, 469, 488, 488, 517, 517, 525, 525, 595, 595, 634, 634, 640, 640, 664, 664, 769, 769, 847, 847], "q = (1/2, 1/2, 0)": [90, 90, 99, 99, 120, 120, 144, 144, 164, 164, 175, 175, 213, 213, 215, 215, 232, 232, 247, 247, 287, 287, 295, 295, 305, 305, 326, 326, 373, 373, 385, 385, 397, 397, 424, 424, 427, 427, 450, 450, 476, 476, 488, 488, 505, 505, 531, 531, 602, 602, 623, 623, 658, 658, 691, 691, 741, 741, 837, 837]}, "dispersion_cm-1": {"(ζ, 0, 0)": {"ζ = 0": [-45, 0, 0, 0, 74, 127, 128, 133, 153, 162, 191, 194, 203, 208, 240, 245, 246, 250, 262, 269, 273, 294, 301, 304, 321, 332, 336, 337, 347, 351, 353, 354, 370, 379, 381, 409, 420, 459, 460, 462, 468, 484, 492, 513, 518, 526, 532, 550, 579, 599, 607, 634, 638, 645, 651, 692, 718, 820, 833, 834], "ζ = 1/4*": [-21, 55, 76, 83, 99, 122, 123, 144, 161, 177, 183, 190, 200, 205, 231, 234, 240, 244, 261, 261, 275, 301, 302, 308, 317, 331, 334, 335, 344, 347, 359, 371, 383, 388, 397, 408, 431, 439, 444, 463, 465, 467, 484, 503, 516, 518, 531, 555, 586, 601, 603, 626, 632, 656, 658, 678, 742, 794, 836, 848], "ζ = 1/2": [49, 79, 83, 93, 117, 122, 125, 134, 157, 168, 173, 189, 206, 214, 220, 223, 236, 241, 266, 268, 279, 289, 290, 298, 310, 329, 338, 338, 353, 360, 377, 382, 383, 394, 400, 409, 411, 440, 443, 446, 465, 472, 487, 488, 497, 510, 549, 559, 577, 593, 595, 609, 638, 663, 669, 676, 761, 774, 843, 851]}, "(0, ζ, 0)": {"ζ = 0": [-64, 0, 0, 0, 78, 126, 128, 134, 153, 162, 191, 197, 200, 219, 229, 245, 250, 251, 257, 270, 271, 273, 294, 303, 308, 321, 337, 341, 347, 347, 353, 367, 368, 379, 385, 405, 423, 449, 462, 465, 468, 484, 493, 505, 518, 525, 526, 532, 579, 607, 629, 638, 640, 651, 675, 692, 718, 808, 833, 834], "ζ = 1/4*": [51, 56, 76, 85, 89, 107, 112, 139, 161, 174, 182, 191, 196, 209, 227, 229, 239, 249, 256, 262, 287, 293, 296, 300, 325, 333, 338, 341, 353, 355, 358, 371, 374, 385, 391, 407, 410, 429, 452, 458, 470, 471, 492, 497, 518, 522, 536, 542, 584, 604, 627, 629, 638, 641, 683, 695, 734, 792, 835, 840], "ζ = 1/2": [38, 38, 87, 87, 118, 118, 138, 138, 170, 170, 193, 193, 206, 206, 214, 214, 236, 236, 251, 251, 306, 306, 313, 313, 327, 327, 342, 342, 355, 355, 380, 380, 382, 382, 393, 393, 416, 416, 437, 437, 466, 466, 495, 495, 516, 516, 548, 548, 596, 596, 621, 621, 638, 638, 692, 692, 765, 765, 840, 840]}, "(0, 0, ζ)": {"ζ = 0": [0, 0, 0, 74, 77, 128, 133, 153, 159, 162, 191, 194, 203, 203, 231, 245, 246, 250, 269, 269, 273, 294, 301, 306, 321, 332, 337, 341, 346, 347, 351, 353, 370, 379, 381, 420, 423, 450, 460, 462, 468, 484, 490, 513, 518, 518, 526, 532, 599, 607, 627, 638, 645, 651, 654, 692, 718, 773, 833, 834], "ζ = 1/4*": [40, 44, 68, 75, 77, 124, 131, 148, 154, 166, 171, 191, 216, 220, 229, 229, 245, 253, 267, 271, 277, 283, 300, 317, 317, 329, 331, 341, 347, 349, 353, 365, 368, 377, 389, 422, 423, 441, 454, 459, 473, 482, 498, 514, 515, 523, 523, 529, 601, 607, 626, 640, 641, 650, 658, 681, 732, 768, 834, 834], "ζ = 1/2": [63, 63, 78, 78, 115, 115, 127, 127, 156, 156, 177, 177, 222, 222, 236, 236, 243, 243, 262, 262, 287, 287, 301, 301, 322, 322, 340, 340, 348, 348, 356, 356, 379, 379, 410, 410, 430, 430, 451, 451, 480, 480, 508, 508, 519, 519, 525, 525, 605, 605, 630, 630, 646, 646, 668, 668, 752, 752, 834, 834]}}, "density_of_states": {"bin_width_cm-1": 50, "percent_of_modes": [0, 6, 7, 7, 9, 8, 10, 10, 8, 8, 7, 2, 7, 4, 1, 2, 3, 0], "percent_imaginary": "<0.1"}, "mean_frequency_cm-1": null, "zero_point_energy_meV_per_atom": null, "vibrational_entropy_J_per_K_mol_atoms": null, "isochoric_heat_capacity_J_per_K_mol_atoms": null}, "structure": {"cell": {"a": 5.095, "b": 5.3, "c": 9.093, "beta": 123.81}, "sites": [["Mg", "2a", 0, 0, 0], ["Mg", "4e", 0.2287, 0.0527, 0.7363], ["W", "2d", 0.5, 0, 0.5], ["O", "4e", 0.1316, 0.1764, 0.4456], ["O", "4e", 0.2507, 0.6978, 0.4172], ["O", "4e", 0.3925, 0.074, 0.2636]], "relaxed_in": "r²SCAN", "starting_structure": "a calculated one from the Materials Project"}, "ground_state": {"method": "r²SCAN", "program": "our DFT code", "energy_above_hull_meV_per_atom": 62, "magnetic_order": "none"}, "notes_on_the_results": {"notes": ["For the interpolation, each force constant, apart from the dipoles' part, which is summed by Ewald's method, is shared among its pair's periodic images, with weights that fall as the seventh power of their distance, and the shares are then adjusted to meet Born and Huang's conditions of rotational invariance and zero stress. That leaves the modes at the superlattice's own wavevectors as they were calculated.", "There are imaginary modes at 1 of the 8 wavevectors that were calculated. The lowest calculated mode is 64i cm⁻¹ at Γ. It has 53% of its kinetic energy on O, 24% on Mg and 23% on W. O moves furthest. So the crystal would distort at 0 K, unless zero-point motion prevents it. Heat can make such a structure stable, which harmonic phonons can't show.", "The optical frequencies at Γ are without the shift of the longitudinal modes, which takes none above the highest.", "The sums over the modes don't count as values, since they need every mode to be real. With every imaginary mode taken as a real one of the same size, the sums over the zone give a mean frequency of 383 cm⁻¹, a zero-point energy of 71.2 meV per atom, and at 298 K an entropy of 17.7 and a heat capacity of 18.5 J/(K·mol of atoms). The lowest gap in the spectrum runs from 559 to 573 cm⁻¹.", "The dispersion's lines are in the reciprocal axes of the conventional cell, and run from Γ up to the wave that doubles the primitive cell. A point with * is interpolated, which is least sure for the lowest branches, and can make a real mode imaginary, or an imaginary one real. At ζ = 0 the longitudinal modes have their shift for that direction.", "The remaining notes are on the crystal's structure and ground state.", "Another structure of this formula, one from Alexandria in space group R-3, lies 29 meV per atom below the crystal."]}, "run_times": {"this_property": ["Our DFT code, r²SCAN single point, 37 runs (20 atoms, 64 k-points): 14 to 23 s each on 4 vCPUs (AMD EPYC), summing to 11 min.", "Our DFT code, r²SCAN single point, 109 runs (40 atoms, 32 k-points): 12 to 18 s each on 16 vCPUs (AMD EPYC), summing to 28 min.", "Our DFT code, r²SCAN DFPT permittivity and Born charges with their ground state (20 atoms, 54 k-points, further k-points of its own for the field's response): 38 s on 4 vCPUs (Intel Xeon 6975P-C).", "phonopy, phonon spectrum and thermal properties from given force constants (20 atoms): 15 s on 4 vCPUs (Intel Xeon).", "phonopy, phonon spectrum and thermal properties from given force constants (20 atoms): 57 s on 1 vCPU (Intel Xeon).", "phonopy, phonon density of states from given force constants (20 atoms): 16 s on 1 vCPU (Intel Xeon).", "phonopy, phonon dispersion from given force constants (20 atoms): 1 s on 1 vCPU (Intel Xeon).", "Together these used 8.3 vCPU-hours."]}}